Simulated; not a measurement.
{"formula": "K2Mg(CO3)2·4H2O", "space_group": "P2_1/c", "property": "spin–orbit splittings at the band edges", "method": {"name": "r²SCAN with spin–orbit coupling", "program": "dft", "known_error": "In our tests on 11 semiconductors with no atom heavier than tellurium, r²SCAN's split-off energies were typically 5% under the measured ones (in Carrier and Wei, arXiv:cond-mat/0403409), while its gaps are usually too narrow, and its spin splittings have had only one test against measurement (Sakano et al., arXiv:1205.3005)."}, "notes": ["The bands, and so the gap, were made self-consistent with spin–orbit coupling, with no atom moved.", "The crystal has an inversion, which with time reversal keeps every level twofold, so no band's spins are split.", "Coordinates of k are in the reciprocal axes of the conventional cell.", "The remaining notes are on the crystal's structure and ground state.", "The gap in r²SCAN+rVV10 is typically 20 to 30% too narrow, by our tests."], "structure": {"cell": {"a": 6.707, "b": 6.178, "c": 12.005, "beta": 113.11}, "sites": [["K", "4e", 0.2284, 0.1359, 0.318], ["Mg", "2a", 0, 0, 0], ["H", "4e", 0.1958, 0.6528, 0.3601], ["H", "4e", 0.2112, 0.7015, 0.9757], ["H", "4e", 0.3125, 0.1836, 0.5772], ["H", "4e", 0.4313, 0.0942, 0.1126], ["C", "4e", 0.2581, 0.6416, 0.174], ["O", "4e", 0.109, 0.7168, 0.4032], ["O", "4e", 0.1227, 0.7005, 0.6472], ["O", "4e", 0.2975, 0.1605, 0.0545], ["O", "4e", 0.3137, 0.5456, 0.2768], ["O", "4e", 0.3384, 0.5772, 0.0977]], "relaxed_in": "r²SCAN+rVV10", "starting_structure": "a calculated one from the Materials Project"}, "values": {"r²SCAN_gap_without_the_coupling_eV": 5.55, "r²SCAN_gap_with_the_coupling_eV": 5.55, "valence_top_at": "zone-boundary point k = (0, 0.5, 0)", "conduction_bottom_at": "Γ", "valence_spin_splitting_meV": 0, "valence_spin_splitting_coefficient_α_eV_Å": 0, "conduction_spin_splitting_meV": 0, "conduction_spin_splitting_coefficient_α_eV_Å": 0}, "ground_state": {"method": "r²SCAN+rVV10", "program": "dft", "energy_above_hull_meV_per_atom": 0, "magnetic_order": "none"}, "notes_on_the_results": {"notes": ["Without the coupling, neither edge is a threefold level that lies clear of the other bands, so no split-off energy is given."]}, "run_times": {"this_property": ["r²SCAN single point, 2 runs (46 atoms): 8 s (24 k-points) and 16 s (90 k-points) on 16 vCPUs (AMD EPYC).", "r²SCAN single point with band energies, 2 runs (46 atoms, 24 k-points): 8 s (bands at 19 k-points) and 21 s (bands at 75 k-points) on 16 vCPUs (AMD EPYC).", "r²SCAN+SOC single point with band energies (46 atoms, 24 k-points, with a search for the band edges over many further k-points): 24 s on 16 vCPUs (AMD EPYC).", "Together these used 21 vCPU-minutes."]}}